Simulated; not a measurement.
{"material": "amorphous Al₅₇La₃₄Lu₉ oxynitride with 17% N", "family": "amorphous high-κ oxides", "design": {"base": "Al", "second": "Lu", "second_percent": 9, "third": "La", "third_percent": 34, "fourth": null, "fourth_percent": 0, "nitrogen": 17}, "nominal_atomic_percent": {"Al": 23.92, "La": 14.27, "Lu": 3.78, "N": 9.86, "O": 48.16}, "method": "One cell of this glass, which learned potentials quenched from the melt and DFT then relaxed. One cell's values scatter about the glass's. Springs kept the hot anions from pairing. So fast a quench leaves more disorder than a real glass has, and the composition may really crystallise or unmix. VASP then calculated the cells in r²SCAN+rVV10 at one k-point, without spin. A cell counts as relaxed if no force is over 0.15 eV/Å. A learned potential proposes how the ions follow a strain or a field, and directions in which it slides are pinned. That can leave one cell's modulus a fifth too high. The moduli are Voigt's averages, an upper bound. Neighbours are counted within 1.32 times the cation's usual distance to its three nearest anions, and their means are over the cations. The mean bond length averages each kind of bond's median. The formation energy is from the elements' crystals and molecules, whose runs had their own cutoff and k-meshes, with no correction. The electrons' responses are plain r²SCAN's. The spectrum is of independent electrons on a finer mesh, with the empty bands raised by HSE06's shift. Tauc's line is fitted where α is 30,000 to 200,000 per cm, and no gap is given where it ends well below the cells' lowest transitions. The index is at 633 nm, from ε∞ in a finite field, with that spectrum's dispersion.", "check_against_measurements": {"summary": "Against measurements on dense films and bulk glasses of oxides and oxynitrides, this method's mean error, and its root-mean-square error in a change, were: density 1% low and 5% (45 cases); Young's modulus 18% low and 21% (29 cases); index 1% high and 3% (34 cases); dielectric constant κ 3% low and 37% (76 cases); Tauc gap 13% low and 23% (31 cases, and 1 with no value). Over amorphous materials of all sorts, they were 1% high and 2% for 50 bond lengths, and 1% high and 13% for 53 coordination numbers. No formation energy or thermal conductivity was compared.", "properties": {"density": {"bar": "met", "least_change_taken_as_resolved": "12%"}, "Young's modulus": {"bar": "missed, with an error in a change of 21% (23% among films), against a bar of 11% and 64% for predicting no change", "least_change_taken_as_resolved": "26%"}, "refractive index": {"bar": "missed, with an error in a change of 4.1% among films, against a bar of 3.5% and 19% for predicting no change", "least_change_taken_as_resolved": "7%"}, "dielectric constant κ": {"bar": "missed, with an error in a change of 37% (45% among films), against a bar of 15% and 90% for predicting no change", "least_change_taken_as_resolved": "57%"}, "Tauc gap": {"bar": "missed, with an error in a change of 23%, against a bar of 9% and 39% for predicting no change", "least_change_taken_as_resolved": "26%"}, "mean bond length": {"bar": "missed, with an error in a change of 2.7% among films, against a bar of 2% and 22% for predicting no change", "least_change_taken_as_resolved": "4%"}, "mean coordination number": {"bar": "missed, with an error in a change of 13% (15% among films), against a bar of 10% and 69% for predicting no change", "least_change_taken_as_resolved": "17%"}}}, "known_limit": "In the comparison with measurements, five of nine films with much La or Zr had a calculated κ of 1.6 to 1.8 times the measured one, though two of LaLuO₃ had a third too little. So a rise in κ that comes from adding either may not be real.", "atoms_in_the_cell": {"Al": 24, "La": 14, "Lu": 4, "N": 10, "O": 48}, "density_g_per_cm3": 5.18, "youngs_modulus_gpa": 123.535, "mean_coordination": 5.262, "mean_bond_length_angstrom": 2.171, "formation_energy_ev_per_atom": -3.092, "bulk_modulus_gpa": 104.189, "shear_modulus_gpa": 47.426, "failures": [], "structure_from_the_learned_potential": {"cubic_cell_side_angstrom": 11.054, "positions_angstrom": {"Al": [[10.995, 2.162, 3.083], [0.842, 3.767, 8.11], [10.343, 0.968, 7.448], [4.763, 10.105, 7.901], [10.566, 5.523, 10.134], [0.689, 3.644, 0.362], [10.094, 3.195, 5.328], [3.675, 0.122, 10.574], [3.986, 5.185, 4.623], [8.926, 6.086, 6.931], [7.385, 8.545, 8.137], [5.825, 5.814, 2.484], [5.931, 4.414, 9.735], [7.043, 8.342, 3.179], [2.334, 2.56, 4.657], [0.051, 10.382, 4.488], [8.142, 6.572, 9.824], [2.192, 0.403, 2.384], [0.266, 7.154, 7.853], [9.037, 8.613, 5.628], [8.701, 5.876, 4.16], [8.582, 9.401, 0.191], [7.355, 0.3, 6.79], [3.182, 3.177, 9.877]], "La": [[4.344, 2.836, 6.962], [5.695, 7.501, 5.833], [6.599, 1.192, 9.975], [5.473, 8.066, 10.826], [1.432, 8.95, 10.335], [10.35, 7.417, 1.644], [1.904, 10.371, 6.909], [1.038, 5.573, 4.995], [6.862, 3.282, 4.613], [4.659, 2.592, 1.929], [8.045, 0.177, 3.031], [3.205, 6.376, 7.998], [8.433, 3.634, 1.195], [3.015, 8.299, 3.535]], "Lu": [[2.686, 5.995, 1.007], [4.837, 0.11, 4.801], [8.85, 3.334, 8.493], [10.235, 0.867, 10.796]], "N": [[10.731, 2.446, 1.304], [10.978, 3.772, 9.706], [7.973, 8.417, 9.813], [0.601, 3.221, 4.423], [7.986, 8.556, 1.704], [1.092, 5.5, 7.528], [2.974, 4.025, 5.557], [8.952, 4.703, 5.642], [10.099, 7.454, 6.538], [5.801, 0.497, 7.721]], "O": [[10.913, 0.196, 6.014], [4.244, 4.41, 9.175], [7.149, 0.918, 5.183], [3.33, 10.372, 9.005], [0.093, 0.34, 8.852], [4.135, 1.801, 10.389], [9.331, 2.211, 3.978], [2.754, 5.887, 3.222], [2.303, 2.807, 8.406], [10.617, 2.767, 7.09], [7.976, 7.502, 4.582], [3.184, 7.263, 10.241], [10.985, 7.166, 9.634], [7.521, 5.283, 2.931], [10.388, 9.628, 0.279], [4.989, 4.481, 3.222], [5.584, 8.587, 8.295], [6.358, 9.784, 3.918], [2.852, 1.169, 5.734], [6.958, 2.182, 2.423], [4.903, 2.158, 4.424], [3.463, 6.819, 5.51], [5.195, 10.449, 11.024], [5.526, 5.128, 5.703], [9.534, 9.671, 4.305], [4.158, 9.636, 6.264], [9.063, 5.83, 0.101], [1.699, 7.932, 1.527], [4.893, 6.192, 1.071], [1.661, 8.251, 7.951], [8.259, 0.081, 0.348], [0.519, 5.427, 0.672], [10.252, 6.133, 3.459], [6.49, 6.046, 9.85], [2.294, 0.005, 0.636], [8.616, 1.177, 7.68], [9.099, 5.53, 8.637], [1.328, 9.244, 4.784], [6.699, 3.4, 8.494], [8.663, 2.341, 10.293], [5.59, 7.318, 3.374], [0.496, 0.37, 3.119], [3.514, 10.581, 3.151], [6.209, 3.532, 0.183], [2.517, 2.069, 2.881], [7.912, 9.584, 6.751], [7.443, 6.986, 7.285], [2.494, 3.757, 0.328]]}}, "structure_relaxed_by_dft": {"cubic_cell_side_angstrom": 11.042, "positions_angstrom": {"Al": [[11.006, 2.159, 3.088], [0.85, 3.748, 8.11], [10.334, 0.958, 7.438], [4.753, 10.081, 7.901], [10.561, 5.508, 10.107], [0.694, 3.643, 0.374], [10.078, 3.186, 5.324], [3.667, 0.133, 10.553], [3.993, 5.192, 4.617], [8.919, 6.073, 6.922], [7.381, 8.554, 8.124], [5.836, 5.808, 2.468], [5.924, 4.426, 9.724], [7.032, 8.317, 3.181], [2.352, 2.552, 4.659], [0.04, 10.359, 4.474], [8.147, 6.576, 9.799], [2.174, 0.396, 2.368], [0.261, 7.145, 7.848], [9.031, 8.597, 5.615], [8.699, 5.861, 4.157], [8.56, 9.392, 0.204], [7.343, 0.301, 6.781], [3.183, 3.18, 9.878]], "La": [[4.347, 2.858, 6.976], [5.706, 7.497, 5.833], [6.596, 1.199, 9.983], [5.507, 8.065, 10.824], [1.423, 8.96, 10.313], [10.331, 7.397, 1.628], [1.899, 10.37, 6.9], [1.042, 5.56, 4.998], [6.84, 3.277, 4.582], [4.616, 2.615, 1.924], [8.023, 0.174, 3.019], [3.203, 6.392, 8.001], [8.423, 3.616, 1.202], [3.014, 8.298, 3.552]], "Lu": [[2.686, 6.022, 0.998], [4.832, 0.12, 4.799], [8.849, 3.323, 8.481], [10.243, 0.853, 10.805]], "N": [[10.72, 2.446, 1.314], [10.975, 3.751, 9.707], [7.99, 8.426, 9.794], [0.611, 3.215, 4.439], [7.929, 8.501, 1.669], [1.09, 5.491, 7.549], [2.985, 4.022, 5.563], [8.951, 4.688, 5.638], [10.096, 7.437, 6.523], [5.796, 0.488, 7.727]], "O": [[10.88, 0.176, 6.0], [4.233, 4.421, 9.177], [7.084, 0.931, 5.184], [3.32, 10.363, 8.994], [0.099, 0.316, 8.839], [4.148, 1.808, 10.376], [9.319, 2.203, 3.968], [2.764, 5.886, 3.231], [2.311, 2.789, 8.411], [10.613, 2.755, 7.083], [7.973, 7.484, 4.572], [3.184, 7.286, 10.232], [10.973, 7.163, 9.633], [7.524, 5.261, 2.928], [10.365, 9.616, 0.306], [4.989, 4.488, 3.211], [5.579, 8.566, 8.283], [6.35, 9.753, 3.925], [2.86, 1.157, 5.726], [6.918, 2.148, 2.399], [4.852, 2.181, 4.373], [3.47, 6.81, 5.522], [5.179, 10.439, 11.02], [5.535, 5.126, 5.689], [9.517, 9.639, 4.27], [4.15, 9.614, 6.261], [9.048, 5.804, 0.089], [1.695, 7.944, 1.544], [4.897, 6.196, 1.065], [1.642, 8.257, 7.937], [8.245, 0.081, 0.39], [0.522, 5.428, 0.663], [10.249, 6.122, 3.449], [6.495, 6.052, 9.812], [2.27, 0.041, 0.607], [8.607, 1.178, 7.659], [9.112, 5.53, 8.626], [1.322, 9.228, 4.776], [6.685, 3.4, 8.484], [8.665, 2.321, 10.286], [5.582, 7.293, 3.383], [0.488, 0.357, 3.109], [3.514, 10.575, 3.121], [6.206, 3.543, 0.181], [2.479, 2.061, 2.88], [7.904, 9.579, 6.727], [7.453, 6.991, 7.281], [2.504, 3.76, 0.342]]}}, "run_times": ["melt and quench on the learned potential PET-MAD-S 1.6 (with VASP's single points, to correct its pressure), 6 runs (98 to 100 atoms): 7,310 to 9,673 s each on 4 vCPUs (AMD EPYC).", "r²SCAN+rVV10 relaxation in VASP, 6 runs (98 to 100 atoms): 1,185 to 2,424 s each on 16 vCPUs (AMD EPYC, Intel Xeon).", "r²SCAN response to a field in VASP, 4 runs (100 atoms): 2,470 to 4,573 s each on 16 vCPUs (AMD EPYC).", "r²SCAN+rVV10 force constants in VASP, 4 runs (100 atoms): 830 to 1,691 s each on 16 vCPUs (AMD EPYC, Intel Xeon).", "r²SCAN+rVV10 elastic constants in VASP, 6 runs (98 to 100 atoms): 1,178 to 3,973 s each on 16 vCPUs (AMD EPYC, Intel Xeon).", "HSE06 levels in VASP, 4 runs (100 atoms): 282 to 778 s each on 16 vCPUs (AMD EPYC, Intel Xeon).", "r²SCAN optical spectrum in VASP, 4 runs (100 atoms): 1,001 to 2,593 s each on 16 vCPUs (AMD EPYC, Intel Xeon)."]}